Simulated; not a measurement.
{"formula": "SrMg2InSn2", "space_group": "P-3m1", "property": "relaxed structure and formation energy", "method": {"name": "r²SCAN", "program": "dft", "known_error": "On alloys and other crystals with few anions or none in our tests, it missed measured formation enthalpies by 0.05 eV per atom and volumes by 1.5% on average. Its competing phases and elements may have used any of our builds. Put on one zero, their energies agreed within 0.13 meV per atom in nine of ten, but about one magnetic run in fifty ended in another state."}, "notes": ["A learned potential took the relaxation's first steps, and DFT finished it. No distortion of lower symmetry was looked for, except any that an order of spins or orbitals brings, so the crystal may be unstable against one.", "The values with spin–orbit coupling rest on a further run, with no atom moved. All the others leave it out.", "The hull is built from a list of measured and predicted phases of these elements, in the same method. Most of those were relaxed by a learned potential and then loosely by DFT, which in a few left the potential's cell as it was.", "The states at the Fermi level are averaged over about 0.1 eV.", "Our list of phases has no other structure of this formula, so none was compared.", "r²SCAN puts grey tin, the reference for Sn, about 0.1 eV per atom too far below white tin, the metal (against the real difference in Mehl et al., arXiv:2010.07168). So a metal's formation energy can be about 0.1 eV too high for each Sn atom, as our fit to measured intermetallics also finds, with a wide scatter. That changes its energy above the hull only where elemental Sn is a competing phase."], "structure": {"cell": {"a": 4.936, "c": 7.797}, "sites": [["Sr", "1a", 0, 0, 0], ["Mg", "2d", "1/3", "2/3", 0.3518], ["In", "1b", 0, 0, 0.5], ["Sn", "2d", "1/3", "2/3", 0.7473]], "relaxed_in": "r²SCAN", "before_relaxation": {"source": "a calculated one from the Alexandria database", "space_group": "P-3m1", "cell": {"a": 5.059, "c": 7.415}, "sites": [["Sr", "1a", 0, 0, 0], ["Mg", "2d", "1/3", "2/3", 0.3344], ["In", "1b", 0, 0, 0.5], ["Sn", "2d", "1/3", "2/3", 0.7544]]}}, "values": {"formation_energy_eV_per_atom": -0.363, "energy_above_hull_meV_per_atom": 84, "cohesive_energy_eV_per_atom": 2.72, "band_gap_eV": 0.0, "states_at_fermi_level_per_eV_per_atom": 0.41, "unenhanced_sommerfeld_coefficient_mJ_per_K2_per_mol_of_atoms": 0.98, "density_g_per_cm3": 4.93, "volume_Å3_per_atom": 27.42, "magnetic_order": "none", "formation_energy_with_spin_orbit_eV_per_atom": -0.365, "band_gap_with_spin_orbit_eV": 0.0, "states_at_fermi_level_with_spin_orbit_per_eV_per_atom": 0.42, "dimensions_of_bonding": 3, "is_polar": false, "nearest_neighbours_Å": {"Mg–Sn": 2.95, "Mg–In": 3.08, "Sr–Sn": 3.46}, "neighbours": {"Sr": "6 Sn at 3.46 Å, 2 In at 3.90 Å and 6 Mg at 3.96 Å", "Mg": "4 Sn (3 at 2.95 and 1 at 3.08 Å), 3 In at 3.08 Å, 3 Mg at 3.67 Å and 3 Sr at 3.96 Å", "In": "6 Mg at 3.08 Å, 6 Sn at 3.44 Å and 2 Sr at 3.90 Å", "Sn": "4 Mg (3 at 2.95 and 1 at 3.08 Å), 3 In at 3.44 Å and 3 Sr at 3.46 Å"}, "lowest_mixture_of_other_formulas": [{"formula": "Mg2Sn", "space_group": "Fm-3m", "share_of_atoms": 0.5, "formation_energy_eV_per_atom": -0.26, "structure_is_from": "the Materials Project"}, {"formula": "SrInSn", "space_group": "P6_3/mmc", "share_of_atoms": 0.5, "formation_energy_eV_per_atom": -0.633, "structure_is_by_analogy": true}], "energy_above_that_mixture_meV_per_atom": 84}, "notes_on_the_results": {"notes": ["The formation energy is relative to fcc Sr (ferromagnetic in r²SCAN, unlike the real metal; the moments lower that metal by about 8 meV per Sr atom), hcp Mg, tetragonal In and grey Sn.", "No moments survive from a start with parallel spins."]}, "run_times": {"relaxation_and_ground_state": ["The learned potential PET-MAD, first guess at the structure, which DFT may not use (6 atoms): 13 s on 4 vCPUs (AMD EPYC).", "r²SCAN single point, 4 runs (6 atoms): from 6 s (75 k-points, spin-polarised) to 10 s (700 k-points) on 4 vCPUs (AMD EPYC), summing to 32 s.", "r²SCAN relaxation (6 atoms, 288 k-points, 6 steps): 14 s on 4 vCPUs (AMD EPYC).", "r²SCAN single point with band energies (6 atoms, 320 k-points, bands at 192 k-points): 13 s on 4 vCPUs (AMD EPYC).", "r²SCAN single point with density of states (6 atoms, 144 k-points, 1,152-point k-mesh for the density of states): 12 s on 4 vCPUs (AMD EPYC).", "r²SCAN+SOC single point with density of states (6 atoms, 144 k-points, 1,152-point k-mesh for the density of states): 12 s on 16 vCPUs (AMD EPYC).", "Together these used 8.8 vCPU-minutes."]}}